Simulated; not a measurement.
{"formula": "Ge3VCl9", "space_group": "Cc", "property": "Bader charges", "method": {"name": "r²SCAN+U+rVV10 (U = 1 eV on V), with Bader's analysis of the density", "program": "our DFT code", "known_error": "In our tests on over 100 crystals, our DFT code's and VASP's mean charges of an element differed by 0.01 e in the median, and by about 0.3 e at most, in perchlorates, where our DFT code's match a calculation with all the electrons."}, "notes": ["Sites are numbered by element in the order of the structure's list, and are given only where an element's atoms differ by 0.05 e or more.", "A Bader charge is not an oxidation state: in a salt it's usually smaller, and in an alloy it also counts how the atoms share the space.", "Our own script averages the atoms' charges, and gives any maximum of the density on a bond between two like atoms of a non-metal or metalloid to those atoms.", "The remaining notes are on the crystal's structure and ground state.", "In our tests on five chlorides and bromides, the gap in r²SCAN with a U was up to 1.5 eV too narrow.", "r²SCAN+U+rVV10 can choose the wrong magnetic order, or give one to a crystal that really has none."], "caution": "The crystal's structure or ground state is in some doubt; see the notes after the results.", "values": {"mean_charges_e": {"Ge": 1.17, "V": 1.75, "Cl": -0.58}, "charges_of_unlike_sites_e": {"Cl1": -0.59, "Cl2": -0.58, "Cl3": -0.56, "Cl4": -0.58, "Cl5": -0.63, "Cl6": -0.6, "Cl7": -0.59, "Cl8": -0.58, "Cl9": -0.57}, "mean_basin_volumes_Å3": {"Ge": 20.4, "V": 9.4, "Cl": 29.6}}, "structure": {"cell": {"a": 20.607, "b": 6.783, "c": 10.894, "beta": 115.48}, "sites": [["Ge", "4a", 0, 0.1101, 0], ["Ge", "4a", 0.2162, 0.0982, 0.2046], ["Ge", "4a", 0.2388, 0.3849, 0.9038], ["V", "4a", 0.412, 0.2376, 0.1559], ["Cl", "4a", 0.0125, 0.0525, 0.796], ["Cl", "4a", 0.1261, 0.1362, 0.6173], ["Cl", "4a", 0.161, 0.3452, 0.0117], ["Cl", "4a", 0.1615, 0.2625, 0.3212], ["Cl", "4a", 0.3022, 0.0654, 0.0118], ["Cl", "4a", 0.3318, 0.4629, 0.5956], ["Cl", "4a", 0.3887, 0.2099, 0.35], ["Cl", "4a", 0.4305, 0.3118, 0.9569], ["Cl", "4a", 0.4798, -0.0335, 0.2041]], "relaxed_in": "r²SCAN+U+rVV10 (U = 1 eV on V)", "starting_structure": "a calculated one from the Alexandria database"}, "ground_state": {"method": "r²SCAN+U+rVV10", "program": "our DFT code", "energy_above_hull_meV_per_atom": 71, "magnetic_order": "ferromagnetic", "kind_of_order_is_decided_in_this_method": false}, "notes_on_the_results": {"notes": ["The remaining notes are on the crystal's structure and ground state.", "The magnetic order is undecided, since the lowest states are too close to rank with confidence."]}, "run_times": {"this_property": ["Our DFT code, r²SCAN+U+rVV10 single point with Bader charges (26 atoms, 72 k-points, spin-polarised): 2.7 min on 16 vCPUs (Intel Xeon)."]}}